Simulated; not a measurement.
{"formula": "Ti5TaC6", "space_group": "C2/m", "property": "relaxed structure and formation energy", "method": {"name": "r²SCAN", "program": "dft", "known_error": "On alloys and other crystals with few anions or none in our tests, it missed measured formation enthalpies by 0.05 eV per atom and volumes by 1.5% on average. Its competing phases and elements may have used any of our builds. Put on one zero, their energies agreed within 0.13 meV per atom in nine of ten, but about one magnetic run in fifty ended in another state."}, "notes": ["A learned potential took the relaxation's first steps, and DFT finished it. No distortion of lower symmetry was looked for, except any that an order of spins or orbitals brings, so the crystal may be unstable against one.", "The values with spin–orbit coupling rest on a further run, with no atom moved. All the others leave it out.", "The hull is built from a list of measured and predicted phases of these elements, in the same method. Most of those were relaxed by a learned potential and then loosely by DFT, which in a few left the potential's cell as it was.", "In our tests the cohesive energies of 22 transition metals missed by 0.4 eV per atom on average, and a compound carries its elements' errors in proportion.", "The states at the Fermi level are averaged over about 0.1 eV.", "A label such as Ti1 counts that element's sites, in the structure's order.", "The formation energy is relative to ω-Ti (lower in r²SCAN than its usual form), bcc Ta and graphite.", "Our list of phases has no other structure of this formula, so none was compared."], "structure": {"cell": {"a": 5.331, "b": 9.233, "c": 5.331, "beta": 109.47}, "sites": [["Ti", "2a", 0, 0, 0], ["Ti", "4g", 0, 0.3323, 0], ["Ti", "4h", 0, 0.1664, 0.5], ["Ta", "2d", 0, 0.5, 0.5], ["C", "4i", 0.2488, 0, 0.7506], ["C", "8j", 0.2489, 0.1673, 0.2487]], "relaxed_in": "r²SCAN", "before_relaxation": {"source": "a calculated one from the Alexandria database", "space_group": "C2/m", "cell": {"a": 5.348, "b": 9.254, "c": 5.344, "beta": 109.5}, "sites": [["Ti", "2a", 0, 0, 0], ["Ti", "4g", 0, 0.3324, 0], ["Ti", "4h", 0, 0.1664, 0.5], ["Ta", "2d", 0, 0.5, 0.5], ["C", "4i", 0.2485, 0, 0.7509], ["C", "8j", 0.2486, 0.1676, 0.2484]]}}, "values": {"formation_energy_eV_per_atom": -0.977, "energy_above_hull_meV_per_atom": 0, "cohesive_energy_eV_per_atom": 7.4, "band_gap_eV": 0.0, "states_at_fermi_level_per_eV_per_atom": 0.18, "unenhanced_sommerfeld_coefficient_mJ_per_K2_per_mol_of_atoms": 0.43, "density_g_per_cm3": 6.61, "volume_Å3_per_atom": 10.31, "magnetic_order": "none", "formation_energy_with_spin_orbit_eV_per_atom": -0.977, "band_gap_with_spin_orbit_eV": 0.0, "states_at_fermi_level_with_spin_orbit_per_eV_per_atom": 0.18, "dimensions_of_bonding": 3, "is_polar": false, "nearest_neighbours_Å": {"Ti–C": 2.16, "Ta–C": 2.18}, "neighbours": {"Ti1": "6 C (2 at 2.17 and 4 at 2.18 Å), 10 Ti (2 at 3.07 and 8 at 3.08 Å) and 2 Ta at 3.08 Å [TiC₆ octahedron]", "Ti2": "6 C (2 at 2.16 and 4 at 2.18 Å), 10 Ti (5 at 3.07, 4 at 3.08 and 1 at 3.10 Å) and 2 Ta at 3.08 Å [TiC₆ octahedron]", "Ti3": "6 C (2 at 2.17 and 4 at 2.18 Å), 9 Ti (3 at 3.07 and 6 at 3.08 Å) and 3 Ta at 3.08 Å [TiC₆ octahedron]", "Ta": "6 C (2 at 2.18 and 4 at 2.19 Å) and 12 Ti at 3.08 Å [TaC₆ octahedron]", "C1": "5 Ti (3 at 2.17 and 2 at 2.18 Å) and 1 Ta at 2.18 Å", "C2": "5 Ti (1 at 2.16 and 4 at 2.18 Å) and 1 Ta at 2.19 Å"}, "lowest_mixture_of_other_formulas": [{"formula": "Ti4TaC5", "space_group": "I4/m", "share_of_atoms": 0.833, "formation_energy_eV_per_atom": -0.974, "structure_is_by_analogy": true}, {"formula": "TiC", "space_group": "Fm-3m", "share_of_atoms": 0.167, "formation_energy_eV_per_atom": -0.98, "structure_is_from": "the Materials Project"}], "energy_above_that_mixture_meV_per_atom": -3}, "notes_on_the_results": {"notes": ["Through their 6 C, Ti1 and Ti2 each share edges with 10 Ti and 2 Ta, and corners with 4 Ti (Ti–C–Ti 180°) and 2 Ta. Through its 6 C, Ti3 shares edges with 9 Ti and 3 Ta, and corners with 6 Ti (Ti–C–Ti 180°). Through its 6 C, Ta shares edges with 12 Ti, and corners with 6 Ti.", "The relaxed crystal is itself among the listed phases, one from Alexandria.", "No lower state came from starting with parallel spins."]}, "run_times": {"relaxation_and_ground_state": ["The learned potential PET-MAD, first guess at the structure, which DFT may not use (12 atoms): 12 s on 4 vCPUs (AMD EPYC).", "r²SCAN single point, 2 runs (12 atoms): 7 s (80 k-points, spin-polarised) and 7 s (294 k-points, light settings) on 4 vCPUs (AMD EPYC).", "r²SCAN single point, 3 runs (12 atoms): from 7 s (294 k-points, spin-polarised, light settings) to 9 s (768 k-points) on 16 vCPUs (AMD EPYC), summing to 25 s.", "r²SCAN relaxation (12 atoms, 288 k-points, 5 steps): 8 s on 16 vCPUs (AMD EPYC).", "r²SCAN single point with band energies (12 atoms, 360 k-points, bands at 498 k-points): 16 s on 16 vCPUs (AMD EPYC).", "r²SCAN single point with density of states (12 atoms, 180 k-points, 1,440-point k-mesh for the density of states): 7 s on 16 vCPUs (AMD EPYC).", "r²SCAN+SOC single point with density of states (12 atoms, 180 k-points, 1,440-point k-mesh for the density of states): 23 s on 16 vCPUs (AMD EPYC).", "Together these used 23 vCPU-minutes."]}}